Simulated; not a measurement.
{"formula": "Ca3Pa2PuAs6", "space_group": "C2/m", "property": "band gap", "method": {"name": "HSE06, without phonons or spin–orbit coupling", "program": "The DFT code, with its own PAW data", "known_error": "We have no test on such magnets, and in our tests on four magnetic dioxides of actinides HSE06 missed the measured gap by 0.3 eV on average."}, "notes": ["HSE06 with spin–orbit coupling isn't set up here for magnets.", "Spin–orbit coupling, which is left out, splits a partly filled f shell, and may change this gap markedly.", "The remaining notes are on the crystal's structure and ground state.", "Few compounds of Pa have been made, so a missing competing phase is likelier than usual.", "A partly filled 5f shell has several states in r²SCAN, and a calculation can end in one that is up to 0.1 eV per atom above the lowest, with another gap and another ranking of the magnetic orders. In our tests, r²SCAN's volumes for metals with moments on uranium, plutonium or americium ran from 6% too small to 15% too large.", "DFT can miss strong correlation in the 5f bands of protactinium and plutonium, so the real states at the Fermi level may be quite different.", "r²SCAN+rVV10 can give a metal moments that are too large, or that the real one lacks, and can choose the wrong order."], "caution": "The crystal's structure or ground state is in some doubt; see the notes after the results.", "structure": {"cell": {"a": 7.238, "b": 12.541, "c": 7.215, "beta": 109.57}, "sites": [["Ca", "2a", 0, 0, 0], ["Ca", "4g", 0, 0.3356, 0], ["Pa", "4h", 0, 0.1671, 0.5], ["Pu", "2d", 0, 0.5, 0.5], ["As", "4i", 0.2357, 0, 0.7353], ["As", "8j", 0.2494, 0.3289, 0.7346]], "relaxed_in": "r²SCAN+rVV10", "starting_structure": "a calculated one from the Alexandria database"}, "values": {"band_gap_eV": 0.51, "gap_type": null, "least_direct_gap_eV": null, "band_gap_with_spin_orbit_eV": null}, "ground_state": {"method": "r²SCAN+rVV10", "program": "dft", "energy_above_hull_meV_per_atom": 15, "band_gap_eV": 0.0, "band_gap_with_spin_orbit_eV": 0.0, "magnetic_order": "ferromagnetic"}, "notes_on_the_results": {"notes": ["By itself the majority spin has a gap of 0.51 eV, and the minority spin one of 1.06.", "The band edges were sought over the whole zone, but the least direct gap wasn't.", "HSE06's state is the lowest that the DFT code found in a search among other orbitals, spin states and valences, in the ground state's cell and magnetic order.", "It lies 14 meV per atom below the state that HSE06 reaches without a search, which has no gap.", "Atoms of Pa whose moments are alike in size in r²SCAN+rVV10, at about 0.34 μB, have from 0.00 to 0.95 μB in it.", "Its electrons have less symmetry than the structure, which wasn't relaxed in that state.", "A distortion would probably widen the gap.", "The search can miss a lower state, and doesn't try orders of the charges or orbitals that need a larger cell.", "The gap is from a k-mesh of 60 points, and changes by under 1% on one of 168.", "The structure was relaxed as a metal's, since r²SCAN+rVV10 leaves it no gap.", "The remaining notes are on the crystal's structure and ground state.", "The ground state's moments on protactinium and plutonium are the spins alone, without the orbital moments that spin–orbit coupling brings. The real moments on protactinium and plutonium, and their order, may be quite different, and in many such metals they vanish.", "Spin–orbit coupling takes the ground state's density of states at the Fermi level from 0.57 to 0.72 per eV per atom."]}, "run_times": {"this_property": ["HSE06 single point (12 atoms, 60 k-points, spin-polarised): 1.7 min on 16 vCPUs (Intel Xeon).", "HSE06 search for a lower state of the electrons (12 atoms, 60 k-points, spin-polarised): 30 min on 16 vCPUs (Intel Xeon).", "HSE06 single point with a search for the band edges (12 atoms, 60 k-points, spin-polarised): 67 s on 16 vCPUs (Intel Xeon).", "HSE06 single point with a search for the band edges, on a denser k-mesh (12 atoms, 168 k-points, spin-polarised): 5.3 min on 16 vCPUs (Intel Xeon).", "Together these used 10 vCPU-hours."]}}